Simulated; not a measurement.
{"formula": "Ba2GaBiSb", "space_group": "Pmmn", "property": "Bader charges", "method": {"name": "r²SCAN+rVV10, with Bader's analysis of the density", "program": "our DFT code", "known_error": "In our tests on over 100 crystals, our DFT code's and VASP's mean charges of an element differed by 0.01 e in the median, and by about 0.3 e at most, in perchlorates, where our DFT code's match a calculation with all the electrons."}, "notes": ["A Bader charge is not an oxidation state: in a salt it's usually smaller, and in an alloy it also counts how the atoms share the space.", "Our own script averages the atoms' charges, and gives any maximum of the density on a bond between two like atoms of a non-metal or metalloid to those atoms.", "Electrons between the atoms, as in an electride, count as an atom's unless the density has a maximum there.", "The values leave out spin–orbit coupling."], "values": {"mean_charges_e": {"Ba": 1.29, "Ga": -0.17, "Bi": -1.0, "Sb": -1.42}, "mean_basin_volumes_Å3": {"Ba": 30.8, "Ga": 25.8, "Bi": 48.1, "Sb": 53.4}}, "structure": {"origin_choice": 2, "cell": {"a": 5.051, "b": 9.007, "c": 8.312}, "sites": [["Ba", "4e", 0.25, 0.0017, 0.2318], ["Ga", "2a", 0.25, 0.25, 0.5779], ["Bi", "2b", 0.25, 0.75, 0.5734], ["Sb", "2a", 0.25, 0.25, 0.8942]], "relaxed_in": "r²SCAN+rVV10", "starting_structure": "a calculated one from the Alexandria database"}, "ground_state": {"method": "r²SCAN+rVV10", "program": "our DFT code", "energy_above_hull_meV_per_atom": 66, "magnetic_order": "none"}, "notes_on_the_results": {"notes": ["The remaining notes are on the crystal's structure and ground state.", "The crystal's relaxation began in space group P2_1/m with 10 atoms in the primitive cell, and ended within 0.03 Å of the higher symmetry of space group Pmmn."]}, "run_times": {"this_property": ["Our DFT code, r²SCAN+rVV10 single point with Bader charges (10 atoms, 224 k-points): 24 s on 16 vCPUs (AMD EPYC)."]}}